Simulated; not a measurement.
{"formula": "Sr3Ga3N5", "space_group": "P-1", "property": "electronic permittivity and Born charges", "method": {"name": "HSE06 perturbation theory, with the ions held, on the structure from r²SCAN", "program": "dft", "known_error": "In our tests of HSE06 on 19 crystals without moments, the electronic permittivity was typically 2% from the measured one, and at worst 35% too low."}, "notes": ["Those differ slightly, which adds to the error of any difference between the runs, and can by itself fail a check.", "The indices and the reflectance, at normal incidence, hold well below the gap and above the vibrations, and the polarisability is by Clausius and Mossotti's relation. A single permittivity is a mean over directions, and the single index and the reflectance follow from the mean electronic permittivity. The principal indices are listed lowest first, and the birefringence is their spread.", "Tensors have x along a and y in the plane of a and b, and a Born tensor is that of the atom at its site's listed position, with a row for each direction of the field. An element's sites are numbered in the structure's order.", "The structure's stability wasn't tested in HSE06.", "The remaining notes are on the crystal's structure and ground state.", "The gap in r²SCAN is typically 20 to 30% too narrow, by our tests."], "caution": "Some of these results are doubtful; see the notes after them.", "structure": {"cell": {"a": 5.932, "b": 7.212, "c": 8.684, "alpha": 108.36, "beta": 103.6, "gamma": 95.27}, "sites": [["Sr", "2i", 0.1564, 0.1548, 0.2025], ["Sr", "2i", 0.1682, 0.3623, 0.8733], ["Sr", "2i", 0.3184, 0.911, 0.6087], ["Ga", "2i", 0.2088, 0.455, 0.5686], ["Ga", "2i", 0.3776, 0.6212, 0.2845], ["Ga", "2i", 0.4088, 0.8159, 0.973], ["N", "2i", 0.1139, 0.5525, 0.3816], ["N", "2i", 0.2459, 0.723, 0.11], ["N", "2i", 0.2658, 0.0267, 0.9061], ["N", "2i", 0.3389, 0.2131, 0.5272], ["N", "2i", 0.4553, 0.6095, 0.7771]], "relaxed_in": "r²SCAN", "starting_structure": "a measured one from the Crystallography Open Database"}, "values": {"electronic_permittivity": 5.27, "refractive_index": 2.3, "principal_refractive_indices": [2.272, 2.298, 2.319], "birefringence": 0.046, "reflectance_below_the_gap": 0.155, "electronic_polarisability_Å3_per_formula_unit": 23.6, "electronic_permittivity_tensor": [[5.35, 0.02, -0.04], [0.02, 5.17, -0.02], [-0.04, -0.02, 5.3]], "born_charges_e": [{"site": "Sr1", "mean": 2.47, "tensor": [[2.56, 0.11, 0.07], [0.07, 2.23, 0.36], [0.15, 0.31, 2.62]]}, {"site": "Sr2", "mean": 2.42, "tensor": [[2.6, 0.02, 0.1], [-0.01, 2.39, -0.2], [0.06, -0.16, 2.27]]}, {"site": "Sr3", "mean": 2.42, "tensor": [[2.04, 0, -0.19], [0.13, 2.78, 0.18], [-0.22, 0.18, 2.43]]}, {"site": "Ga1", "mean": 2.46, "tensor": [[2.92, -0.32, 0.13], [-0.31, 2.04, -0.26], [0.35, -0.26, 2.41]]}, {"site": "Ga2", "mean": 2.54, "tensor": [[2.86, 0.08, 0], [-0.06, 2.31, -0.49], [-0.07, -0.32, 2.46]]}, {"site": "Ga3", "mean": 2.39, "tensor": [[1.98, 0.15, -0.34], [0.33, 2.74, 0.15], [-0.53, 0.02, 2.43]]}, {"site": "N1", "mean": -3.02, "tensor": [[-3.79, -0.39, 0.49], [-0.3, -2.47, 0.62], [0.23, 0.57, -2.81]]}, {"site": "N2", "mean": -2.92, "tensor": [[-2.76, -0.26, 0.14], [-0.34, -3.04, 0.54], [0.24, 0.61, -2.98]]}, {"site": "N3", "mean": -2.95, "tensor": [[-2.95, 0.04, -0.21], [-0.06, -3.15, -0.12], [-0.23, 0, -2.74]]}, {"site": "N4", "mean": -2.88, "tensor": [[-2.74, 0.39, -0.28], [0.24, -2.95, -0.22], [-0.12, -0.22, -2.96]]}, {"site": "N5", "mean": -2.91, "tensor": [[-2.71, 0.18, 0.09], [0.3, -2.88, -0.56], [0.13, -0.72, -3.14]]}]}, "ground_state": {"method": "r²SCAN", "program": "dft", "energy_above_hull_meV_per_atom": 0, "magnetic_order": "none"}, "notes_on_the_results": {"notes": ["The field's k-mesh was a little too coarse. So HSE06's response is corrected by two thirds of the change that r²SCAN shows from that mesh to a converged one, since HSE06's electronic permittivity changed by about that share in our tests. Uncorrected, the mean electronic permittivity is 5.19."]}, "run_times": {"this_property": ["HSE06 single point (22 atoms, 18 k-points): 24 s on 16 vCPUs (AMD EPYC).", "HSE06 DFPT permittivity and Born charges with their ground state (22 atoms, 18 k-points): 12 min on 32 vCPUs (AMD EPYC).", "r²SCAN DFPT permittivity and Born charges with their ground state (22 atoms, 18 k-points): 76 s on 16 vCPUs (AMD EPYC).", "r²SCAN DFPT permittivity and Born charges with their ground state (22 atoms, 48 k-points, further k-points of its own for the field's response): 3.3 min on 16 vCPUs (Intel Xeon).", "Together these used 7.7 vCPU-hours."]}}